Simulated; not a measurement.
{"formula": "ZnAs", "space_group": "Pbca", "property": "point defect", "of": {"defect": "As vacancy"}, "method": {"name": "HSE06 supercell at one k-point, with the atoms held where r²SCAN left them after a search in PBEsol, and corrected for its size", "program": "VASP 6.6.1, with our DFT code for the band gap and the permittivities, our DFT code for the step to the valence-band top, and pydefect 0.10.1 for the correction", "known_error": "This sort of defect wasn't checked systematically, but donors' levels deeper than 0.1 eV were 0.3 eV from measured ones on average, and anion vacancies' 0.5 eV. Any check of this hybrid's levels against measurement, here or in the notes, used r²SCAN's step from the supercell's highest filled level to the valence-band top. None was repeated with the hybrid's own step, which is used here. That step is calculated in our DFT code, and is taken to be the same in VASP."}, "notes": ["Charges from +3 to −3 were calculated, in a supercell of 64 atoms whose images lie 11.4 Å apart. There, at one mean-value k-point, away from Γ, VASP relaxed 19 defect structures with PBEsol, and then, with r²SCAN, the best at each charge that the defect held. A relaxation stops, often at its first step in the second functional, once it is predicted to gain under 4 meV more in the first or 8 meV in the second, and that gain is counted. One that runs out of steps may have up to 50 meV left. The size correction (after Kumagai and Oba) uses a static permittivity of 21 to 25 by axis."], "caution": "Some of these results are doubtful; see the notes after them.", "values": {"host_band_gap_eV": 0.9, "stable_charges": [1, -1, -2, -3], "transition_levels": [{"charges": "+1/-1", "above_valence_band_eV": 0.42, "below_conduction_band_eV": 0.49}, {"charges": "-1/-2", "above_valence_band_eV": 0.5, "below_conduction_band_eV": 0.4}, {"charges": "-2/-3", "above_valence_band_eV": 0.51, "below_conduction_band_eV": 0.4}]}, "structure": {"cell": {"a": 5.676, "b": 7.24, "c": 7.563}, "sites": [["Zn", "8c", 0.0361, 0.1149, 0.1333], ["As", "8c", 0.1367, 0.5738, 0.8991]], "relaxed_in": "r²SCAN", "starting_structure": "a measured one from the Crystallography Open Database"}, "ground_state": {"method": "r²SCAN", "program": "our DFT code", "energy_above_hull_meV_per_atom": 23, "magnetic_order": "none"}, "notes_on_the_results": {"notes": ["VASP then ran HSE06 on five of the defect's structures and on the perfect cell, with the atoms held. Those are the states that were stable in r²SCAN or might become so, and the hybrid hasn't tested any other charge. The valence-band top is the perfect cell's highest level, moved by HSE06's own step from its k-point to the true top, and the gap of 0.9 eV is HSE06's by our DFT code. The step from the perfect cell's highest filled level to the valence-band top is 0.58 eV, by two HSE06 runs in our DFT code on r²SCAN's structures: the perfect supercell at its one k-point, and the crystal's own cell on a k-mesh. Having only one k-point shifts that level, usually downwards through the exact exchange, and counting the step from it cancels that error.", "As the Fermi level rises through the gap, the defect's charge goes from +1 to −1, then −2, then −3. (+1/−1) lies 0.42 eV above the valence-band top and 0.49 eV below the conduction-band bottom. It takes more than one electron at once (negative U), and there the charge 0 lies 0.25 eV higher. (−1/−2) lies 0.50 eV above the valence-band top and 0.40 eV below the conduction-band bottom. (−2/−3) lies 0.51 eV above the valence-band top and 0.40 eV below the conduction-band bottom.", "Counting from the valence-band top, the study from r²SCAN's energies, in the same gap, has (+1/−1) at 0.29 eV; (−1/−2) at 0.38 eV; (−2/−3) at 0.45 eV.", "At a charge of +1, its nearest As (at first 2.43 Å away) moves about 0.65 Å inwards, and its 4 nearest Zn (at first 2.47 to 2.66 Å away) move by 0.2 to 0.5 Å outwards. At a charge of −1, one Zn atom nearby moves 2.4 Å, into the empty site, and then has 1 As at 2.40 Å and 2 Zn at 2.52 to 2.58 Å. At a charge of −2, with one unpaired electron and 49% of the atoms' spin on four Zn and two As, one Zn atom nearby moves 2.6 Å, into the empty site, and then has 1 As at 2.41 Å and 4 Zn at 2.49 to 2.68 Å. At a charge of −3, one Zn atom nearby moves 2.6 Å, into the empty site, and then has 1 As at 2.42 Å and 4 Zn at 2.45 to 2.60 Å.", "At a charge of −1, −2 and −3 it has in effect become Zn on As's site beside a vacancy of Zn. No barrier to that change was calculated, so a plain vacancy may persist, with other levels. Only the nearest neighbours are listed, so longer bonds may be left out.", "The charge −2 is stable by only 0.01 eV, which is within this method's error, so it may not be stable at all.", "The remaining notes are on the crystal's structure and ground state.", "At its size, the gap in r²SCAN is typically 20 to 40% too narrow, by our tests, and can be under half the real one."]}, "run_times": {"this_property": ["Our DFT code, r²SCAN single point (16 atoms, 36 k-points): 6 s on 4 vCPUs (Intel Xeon 6975P-C).", "Our DFT code, HSE06 single point with band energies (16 atoms, 54 k-points, bands at 7 k-points): 4.7 min on 16 vCPUs (AMD EPYC).", "Our DFT code, r²SCAN single point with band energies (16 atoms, 64 k-points, bands at 4 k-points): 10 s on 4 vCPUs (Intel Xeon 6975P-C).", "Our DFT code, r²SCAN DFPT Γ-point phonons, permittivity and Born charges with their ground state (16 atoms, 72 k-points, 336-point k-mesh for the density and further k-points of its own for the field's response): 9 s on one H100 GPU.", "pydefect, finite-size charge corrections, 24 runs: 2 to 4 s each on 4 vCPUs (AMD EPYC), summing to 60 s.", "Our DFT code, HSE06 single point of the perfect supercell for the step to the valence-band top (64 atoms, 1 k-point): 13 s on 16 vCPUs (Intel Xeon).", "Our DFT code, HSE06 single point with band edges for the step to the valence-band top (16 atoms, 80 k-points): 18 s on 16 vCPUs (Intel Xeon).", "Its runs, timed or not, include those on the perfect crystal, and the semilocal search for the defect's structures."]}}